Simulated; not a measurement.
{"series": "Selective deposition: HfCpCl₃ [trichloro(cyclopentadienyl)hafnium], after each inhibitor, on two surfaces. The first is bare W(110), and the second is amorphous SiO₂ with 4.1 OH per nm²", "what_changes": "the inhibitor", "about": "These values are gathered from the members' own records, and the series may have further members that aren't given here. A pair of members is compared in the methods that have both. The methods disagree on it if two put it in opposite orders, each by more than any stated margin, and it's otherwise too close to tell if one is within that margin. Signs are counted likewise. A percentage is null where the mean size is within the margin. Agreement between methods doesn't show that they're right.", "quantities": [{"quantity": "the inhibitor's binding energy on the first clean surface less that on the second, in eV, which is negative where the first binds it more strongly", "methods_and_checks": ["Plane-wave PAW DFT, on periodic slabs. Learned potentials quenched any glass and proposed the poses and paths, and r²SCAN+rVV10 refined the lowest, so it gives the structures, bond lengths and charges. The other functionals' energies are single points on those structures, with hybrids only where the slab has a gap. A lower pose or path may exist, and only a few sorts of first reaction were searched. This method's transition states missed our check against measurements: r²SCAN+rVV10 put 18 of 19, mostly of small molecules on silicon and metals, lower against the gas than experiments do, and was off by 0.38 eV on average (76% of their mean size, or 3.7 decades in a rate at 250 °C), and rev-vdW-DF2 by 0.30 eV (59%). A second check judged r²SCAN+rVV10's mean errors by pass marks that we fixed beforehand. Its measurements are mostly of small molecules, and its desorptions mostly of weakly bound ones, near 200 K. The 55 free-energy barriers to desorption from metals were 22% off, mostly too high, which passes, but is no better than guessing one value for all (rev-vdW-DF2 was 30% off, mostly too low, and misses). Without Au and Ag r²SCAN+rVV10's error is 32%, which would miss. The 31 on bare oxides and graphite were 18% off, which passes (rev-vdW-DF2 was 29% off, and misses). The 20 prefactors of desorption were 1.5 decades off, mostly too high, which only just passes, but is no better than guessing one value for all. The 16 free-energy barriers to a first reaction on metals were 26% off, mostly too low, which misses (rev-vdW-DF2 was 26% off, mostly too low, and misses). The 14 free-energy barriers to a layer's decomposition on metals were 51% off, mostly too high, which misses, and is no better than guessing one value for all (rev-vdW-DF2 was 50% off, and misses). The worst was four times too high, in a perfect layer that left its fragments no free site, and 3 more layers gave no value. The 10 chances that a precursor reacts at a collision were 4.2 decades off, too high in 8, which misses, and is no better than guessing one value for all (rev-vdW-DF2 was 4.0 decades off, too high in 8, and misses). About half of those references are our estimates from the dose that saturates a face, whereas the calculation is for its best site. The 12 chances that H₂ or CH₄ reacts at a collision with a metal were 1.6 decades off, too high in 12, which passes (rev-vdW-DF2 was 1.0 decades off, too high in 10, and passes). The 43 full layers' densities were 27% off, which misses. On metals the outcome was right for 42 of 43 molecules that react on heating, and 18 of 27 that leave whole, which misses. Another 5 of its slowest cases hadn't ended. No rate was checked for a precursor of Mo, Ru or Hf, on a native oxide, or for any precursor on a layer. These are calculated steps on ideal slabs, and no forecast of whether or where a film grows, even where the methods agree. A rule that we built on such steps called 22 of 50 published cases of selective deposition rightly (44%), where always saying “no selectivity” gets 25."], "members": [{"member": "AcOH [acetic acid]", "note": "Its binding on W(110) has these doubts. The bound molecule has a bond far longer than in the gas (C–O, by 21%), so it's only loosely called whole.", "r²SCAN+rVV10": -1.02, "rev-vdW-DF2": -0.78, "optB88-vdW": -0.65}, {"member": "BuSH [butanethiol]", "r²SCAN+rVV10": -1.22, "rev-vdW-DF2": -0.97, "optB88-vdW": -0.68}, {"member": "Hacac [acetylacetone (enol)]", "r²SCAN+rVV10": -1.97, "rev-vdW-DF2": -1.54, "optB88-vdW": -1.1}, {"member": "SiMe₂(NMe₂)₂ [bis(dimethylamino)dimethylsilane]", "r²SCAN+rVV10": -0.65, "rev-vdW-DF2": -0.37, "optB88-vdW": -0.17}, {"member": "SiMe₃(NMe₂) [(dimethylamino)trimethylsilane]", "r²SCAN+rVV10": -0.3, "rev-vdW-DF2": -0.05, "optB88-vdW": 0.16}, {"member": "aniline", "r²SCAN+rVV10": -2.55, "rev-vdW-DF2": -2.17, "optB88-vdW": -1.6}], "agreement": {"margin": 0.05, "all methods": {"on_each_member's_sign": {"agree": 5, "disagree": 1}, "on_each_pair's_order": {"agree": 14, "disagree": 0, "too_close_to_tell": 1}}, "rev-vdW-DF2 against r²SCAN+rVV10": {"on_each_member's_sign": {"agree": 5, "disagree": 0, "too_close_to_tell": 1}, "on_each_pair's_order": {"agree": 15, "disagree": 0}, "mean_difference": 0.305, "mean_absolute_difference_as_percent_of_the_mean_size": 23.7, "mean_absolute_difference_in_changes_between_members_as_percent_of_their_mean_size": 8.9}, "optB88-vdW against r²SCAN+rVV10": {"on_each_member's_sign": {"agree": 5, "disagree": 1}, "on_each_pair's_order": {"agree": 14, "disagree": 0, "too_close_to_tell": 1}, "mean_difference": 0.612, "mean_absolute_difference_as_percent_of_the_mean_size": 47.6, "mean_absolute_difference_in_changes_between_members_as_percent_of_their_mean_size": 27.2}}}]}